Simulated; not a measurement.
{"formula": "YPt5Al", "space_group": "P4/mmm", "property": "optical response and colour of a metal", "method": {"name": "r²SCAN", "program": "dft", "known_error": "In our tests on 21 metals, its reflectance near 633 nm missed the measured one by 4 percentage points in the median, but by 19 to 28 in copper, TiN and AuAl₂, and in an earlier test by 38 in VN."}, "notes": ["The spectrum is that of independent particles, without local fields or spin–orbit coupling. The free electrons' damping isn't calculated, but taken as 0.1 eV. The transitions between bands are smeared by 0.1 eV, and their lifetimes, which would smooth peaks and dips, are left out.", "A reflectance is a flat surface's at normal incidence, and the colour is that of its mirror reflection in daylight. They and ε are means over polarisations. The film is free-standing and has that mean ε, and the sunlight is AM1.5G. The sphere is far smaller than the wavelength, and a value for a range is a mean over photon energy. The dip is the lowest clear local minimum from 390 to 750 nm, and its place is only rough.", "The lowest plasmon is taken as the first energy at which ε₁ rises through zero with an ε₂ under 2, or under 5 if that zero is sharp."], "values": {"unscreened_plasma_energy_of_free_electrons_eV": 4.8, "least_unscreened_plasma_energy_over_polarisations_eV": 4.01, "polarisation_of_plasmon_and_onset": "across c", "lowest_plasmon_eV": null, "interband_onset_eV": null, "reflectance_percent": {"450 nm": 63, "550 nm": 56, "633 nm": 53, "650 nm": 54}, "permittivity_at_633_nm": {"ε1": 6.7, "ε2": 22}, "dip_in_reflectance": {"wavelength_nm": 600, "reflectance_percent": 52}, "interband_ε2": {"0.5 eV": 18, "0.75 eV": 26, "1 eV": 28, "1.25 eV": 25, "1.5 eV": 27, "2 eV": 22, "3 eV": 17, "5 eV": 8.7}, "colour_CIELAB": {"L*": 80, "a*": -2, "b*": -6, "C*": 6}, "sunlight_absorbed_by_an_opaque_piece_percent": 42, "daylight_through_a_10_nm_film_percent": 16, "width_of_hyperbolic_range_eV": 0.0, "absorption_of_a_small_sphere_in_water_um2_per_um3": {"400 to 700 nm": 10, "700 to 1350 nm": 4.8}, "mean_interband_ε2_from_800_to_2500_nm": 25}, "structure": {"cell": {"a": 4.027, "c": 7.271}, "sites": [["Y", "1a", 0, 0, 0], ["Pt", "1c", 0.5, 0.5, 0], ["Pt", "4i", 0, 0.5, 0.2932], ["Al", "1d", 0.5, 0.5, 0.5]], "relaxed_in": "r²SCAN", "starting_structure": "a calculated one from the Alexandria database"}, "ground_state": {"method": "r²SCAN", "program": "dft", "energy_above_hull_meV_per_atom": 65, "magnetic_order": "none"}, "notes_on_the_results": {"notes": ["The free electrons' plasma energy is 4.80 eV (5.1 across c and 4.0 along c). The plasmon is given for light polarised across c, where the crystal conducts best. That polarisation's ε₁ first rises through zero at 0.94 eV, but with an ε₂ of 22 that is too damped to count as a plasmon. That polarisation has no plasmon up to 24 eV.", "Up to 8 eV, the mean ε₂ of the transitions between bands has local peaks of 28 at 1.0 eV and 32 at 2.4 eV. For light polarised across c, the ε₂ of the transitions between bands is already over 1 at 0.3 eV, the lowest energy that is looked at, so no onset is given.", "At 633 nm, by axis, ε is 12 + 23i across c and −2.9 + 22i along c. Depending on the polarisation, it reflects 51% across c and 58% along c, a contrast of 7 points.", "The absorption of a small sphere of it in water has no strong, clear peak between 0.5 and 5 eV, but rises to 59 μm² per μm³ by 5 eV. The sphere's plasmon needs ε₁ near −3.5 and a small ε₂.", "From 0.50 eV to 0.93 eV, ε₁ is negative for one polarisation and positive for another, and that is the widest of several such stretches. But to count as hyperbolic it has to be larger in size than ε₂ in both, and no such range is 0.05 eV wide. Within that stretch it comes nearest at 0.58 eV, where ε is −49 + 28i across c and 16 + 48i along c."]}, "run_times": {"this_property": ["r²SCAN single point with independent-particle optics (7 atoms, 486 k-points, 119 bands, k·p interpolation between the k-points): 2.4 min on 4 vCPUs (Intel Xeon)."]}}